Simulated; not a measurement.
{"formula": "MgW2O6", "space_group": "Pmn2_1", "property": "electronic permittivity and Born charges", "method": {"name": "HSE06 perturbation theory, with the ions held, on the structure from r²SCAN+U (U = 3 eV on W), in its magnetic order", "program": "dft", "known_error": "In our tests of HSE06 on 15 magnetic insulators, beside four in which it gave no value or didn't finish, the electronic permittivity was typically 6% from the measured one, and no crystal's mean error was much over 10%, except in two compounds of Eu, whose values were 20 and 51% too high, but no tested crystal had a moment on a 4d or 5d metal."}, "notes": ["The indices and the reflectance, at normal incidence, hold well below the gap and above the vibrations, and the polarisability is by Clausius and Mossotti's relation. A single permittivity is a mean over directions, and the single index and the reflectance follow from the mean electronic permittivity. The principal indices are listed lowest first, and the birefringence is their spread.", "Tensors have x along a and y in the plane of a and b, and a Born tensor is that of the atom at its site's listed position, with a row for each direction of the field. An element's sites are numbered in the structure's order.", "The structure's stability wasn't tested in HSE06.", "The values leave out spin–orbit coupling.", "The remaining notes are on the crystal's structure and ground state.", "The gap in r²SCAN+U may be too narrow, but a U on Mo or W can also open a gap in a crystal that is really a metal.", "The magnetic orders were compared without spin–orbit coupling, which is strong on W, and can change which is lowest.", "r²SCAN+U can choose the wrong magnetic order, or give one to a crystal that really has none.", "A U can give moments to a compound with one d electron that really has none, as it does the metal SrVO₃, and VO₂, whose ions really pair."], "caution": "Some of these results are doubtful; see the notes after them.", "values": {"electronic_permittivity": 9.46, "refractive_index": 3.08, "principal_refractive_indices": [2.914, 3.136, 3.17], "birefringence": 0.256, "reflectance_below_the_gap": 0.259, "electronic_polarisability_Å3_per_formula_unit": 18.3, "electronic_permittivity_tensor": [[8.49, 0, 0], [0, 10.0, 0], [0, 0, 9.83]], "born_charges_e": [{"site": "Mg", "mean": 2.37, "tensor": [[2.31, 0, 0], [0, 2.55, -0.3], [0, 0.25, 2.24]]}, {"site": "W", "mean": 7.21, "tensor": [[7.42, 0.04, -1.34], [1.26, 7.8, 1.16], [1.06, 1.98, 6.41]]}, {"site": "O1", "mean": -2.84, "tensor": [[-5.81, 0, 0], [0, -1.23, 0.23], [0, 0.39, -1.48]]}, {"site": "O2", "mean": -2.69, "tensor": [[-5.41, 0, 0], [0, -1.59, -0.22], [0, -0.7, -1.05]]}, {"site": "O3", "mean": -2.2, "tensor": [[-1.32, -0.25, 0.21], [-0.9, -3.47, -1.26], [-0.56, -1.15, -1.81]]}, {"site": "O4", "mean": -3.43, "tensor": [[-1.64, -0.26, 0.31], [-0.39, -4.19, 2.79], [0.74, 3.04, -4.45]]}]}, "structure": {"cell": {"a": 7.517, "b": 5.439, "c": 5.093}, "sites": [["Mg", "2a", 0, 0.1779, 0], ["W", "4b", 0.2463, 0.7412, 0.0185], ["O", "2a", 0, 0.2707, 0.387], ["O", "2a", 0, 0.7946, 0.1304], ["O", "4b", 0.1824, 0.4463, 0.8584], ["O", "4b", 0.1914, 0.9839, 0.7499]], "relaxed_in": "r²SCAN+U (U = 3 eV on W)", "starting_structure": "a calculated one from the Alexandria database"}, "ground_state": {"method": "r²SCAN+U", "program": "dft", "energy_above_hull_meV_per_atom": 133, "magnetic_order": "antiferromagnetic"}, "notes_on_the_results": {"notes": ["Those differ slightly, which adds to the error of any difference between the runs, and can by itself fail a check.", "The field's k-mesh was a little too coarse. So HSE06's response is corrected by half of the change that PBEsol+U shows from that mesh to a converged one, since HSE06's electronic permittivity changed by about that share in our tests. Uncorrected, the mean electronic permittivity is 9.42.", "Where the gap without exact exchange is narrow or closed, as it is here, HSE06's electronic permittivity can be far off.", "The remaining notes are on the crystal's structure and ground state.", "Against the structure on which the magnetic orders were first compared, the lowest one's relaxation strains the crystal by up to 1.4% and shifts atoms by up to 0.07 Å."]}, "run_times": {"this_property": ["HSE06 single point (18 atoms, 36 k-points, spin-polarised): 4.3 min on 16 vCPUs (AMD EPYC).", "HSE06 DFPT permittivity and Born charges with their ground state (18 atoms, 36 k-points, spin-polarised): 44 min on 32 vCPUs (Intel Xeon).", "PBEsol+U single point, 2 runs (18 atoms, 54 k-points, spin-polarised): 26 to 29 s each on 4 vCPUs (AMD EPYC).", "PBEsol+U search for the lowest filling of the orbitals, 2 runs (18 atoms, 18 k-points, spin-polarised, light settings): 14 to 85 s each on 4 vCPUs (AMD EPYC).", "PBEsol+U single point (18 atoms, 200 k-points, spin-polarised): 20 s on 16 vCPUs (AMD EPYC).", "PBEsol+U single point, 2 runs (18 atoms, 24 k-points, spin-polarised, light settings): 12 to 13 s each on 4 vCPUs (AMD EPYC).", "PBEsol+U single point with band energies, 3 runs (18 atoms, 200 k-points, spin-polarised): from 20 s (bands at 20 k-points) to 27 s (bands at 97 k-points) on 16 vCPUs (AMD EPYC), summing to 72 s.", "PBEsol+U DFPT permittivity and Born charges with their ground state (18 atoms, 36 k-points, spin-polarised): 2.0 min on 16 vCPUs (AMD EPYC).", "PBEsol+U DFPT permittivity and Born charges with their ground state (18 atoms, 72 k-points, further k-points of its own for the field's response, spin-polarised): 92 s on 16 vCPUs (AMD EPYC).", "Together these used 26 vCPU-hours."]}}